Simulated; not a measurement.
{"formula": "Hg2Mn2SF6", "space_group": "Fd-3m", "property": "band gap and magnetic moments under pressure", "method": {"name": "r²SCAN+U (U = 1.7 eV on Mn), from cells of slightly less and more volume with the shape and atoms relaxed, at 0 K", "program": "dft", "known_error": "In our tests of r²SCAN on nine mostly stiff crystals without moments, the gap's dE/d ln V was on average 1.0 eV from the measured one and its dE/dP 7 meV per GPa, though a soft crystal's error per GPa can be many times that, and those tests say nothing of a magnet's slopes."}, "notes": ["The slopes leave out spin–orbit coupling, which can change them.", "The remaining notes are on the crystal's structure and ground state.", "In our tests on five chlorides and bromides, the gap in r²SCAN with a U was up to 1.5 eV too narrow. We have tested no fluoride, whose gap may be several eV too narrow.", "r²SCAN+U can choose the wrong magnetic order, or give one to a crystal that really has none."], "values": {"gap_slope_with_pressure_meV_per_GPa": 38.3, "gap_slope_with_log_volume_eV": -3.43, "least_direct_gap_slope_with_log_volume_eV": -3.43, "log_moment_slope_with_log_volume": 0.04, "hydrostatic_bulk_modulus_GPa": 89.5}, "structure": {"origin_choice": 2, "cell": {"a": 11.013}, "sites": [["Hg", "16c", 0, 0, 0], ["Mn", "16d", 0.5, 0.5, 0.5], ["S", "8a", 0.125, 0.125, 0.125], ["F", "48f", 0.4233, 0.125, 0.125]], "relaxed_in": "r²SCAN+U (U = 1.7 eV on Mn)", "starting_structure": "a measured one from the Crystallography Open Database"}, "ground_state": {"method": "r²SCAN+U", "program": "dft", "energy_above_hull_meV_per_atom": 0, "band_gap_eV": 0.18, "band_gap_with_spin_orbit_eV": 0.18, "magnetic_order": "antiferromagnetic"}, "notes_on_the_results": {"notes": ["With 1% less and more volume (steps of 0.01 in ln V), and the shape and atoms relaxed, in the same magnetic order, the pressure changes by +0.92 and −0.87 GPa, which is a bulk modulus of 89.5 GPa.", "The r²SCAN+U gap changes by +35 meV when squeezed and by −34 meV when stretched, so dE/d ln V is −3.43 eV and dE/dP is 38.3 meV per GPa.", "The gap stays direct, so the least direct gap has nearly the same slope.", "The integral of the spin density's size, which is 0.89 μB per atom, changes by −0.04% when squeezed and by +0.03% when stretched, so d ln m/d ln V is 0.04."]}, "run_times": {"this_property": ["r²SCAN+U relaxation in a fixed cell, 5 runs (22 atoms, 5×5×5 k-mesh, spin-polarised): from 24 s (1 step) to 37 s (3 steps) on 16 vCPUs (AMD EPYC), summing to 2.5 min.", "r²SCAN+U single point with band energies, 3 runs (22 atoms, 5×5×5 k-mesh, bands at 92 k-points, spin-polarised): 40 to 49 s each on 16 vCPUs (AMD EPYC), summing to 2.2 min.", "Together these used 75 vCPU-minutes."]}}